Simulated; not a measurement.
{"formula": "MgGa2SiN4", "space_group": "I-42m", "property": "elastic stiffness", "method": {"name": "r²SCAN, from the stresses under strains of about 1% with the atoms relaxed, at 0 K", "program": "dft", "known_error": "In our tests of r²SCAN on semiconductors and insulators without moments, the bulk modulus was typically 6% from the measured one (167 crystals), and the shear modulus 4%, mostly too high (57)."}, "notes": ["The constants are the independent ones, in Voigt's notation, with x along a and y in the plane of a and b.", "The first three moduli are a polycrystal's, as Hill's means of Reuss's and Voigt's bounds, and they give the sound speeds and the Debye temperature. The hydrostatic bulk modulus is a single crystal's, in the limit of zero pressure. The minimum conductivity is Cahill's estimate of what vibrations alone would carry in the same solid fully disordered, at high temperature, and isn't the crystal's.", "An elastically stable crystal can still have unstable vibrations.", "The remaining notes are on the crystal's structure and ground state.", "The gap in r²SCAN is typically 20 to 30% too narrow, by our tests."], "structure": {"cell": {"a": 4.538, "c": 8.505}, "sites": [["Mg", "2a", 0, 0, 0], ["Ga", "4d", 0, 0.5, 0.25], ["Si", "2b", 0, 0, 0.5], ["N", "8i", 0.2211, 0.2211, 0.3793]], "relaxed_in": "r²SCAN", "starting_structure": "a calculated one from the Alexandria database"}, "values": {"bulk_modulus_GPa": 194, "shear_modulus_GPa": 111, "young_modulus_GPa": 280, "poisson_ratio": 0.26, "elastically_stable": true, "elastic_constants_GPa": {"C11": 300, "C12": 133, "C13": 158, "C33": 250, "C44": 169, "C66": 146}, "density_g_per_cm3": 4.7, "hydrostatic_bulk_modulus_GPa": 194, "bulk_modulus_bounds_GPa": [194, 194], "shear_modulus_bounds_GPa": [98.9, 124], "universal_anisotropy_index": 1.3, "bulk_over_shear_modulus": 1.74, "young_moduli_along_x_y_z_GPa": [195, 195, 135], "linear_compressibilities_along_x_y_z_per_TPa": [1.57, 1.57, 2.01], "longitudinal_sound_speed_km_per_s": 8.54, "transverse_sound_speed_km_per_s": 4.87, "mean_sound_speed_km_per_s": 5.41, "debye_temperature_K": 725, "minimum_lattice_thermal_conductivity_W_per_m_K": 2.1}, "ground_state": {"method": "r²SCAN", "program": "dft", "energy_above_hull_meV_per_atom": 29, "magnetic_order": "none"}, "run_times": {"this_property": ["r²SCAN relaxation in a fixed cell for the elastic constants, 4 runs (8 atoms, 200 k-points, 5 steps): 18 to 22 s each on 4 vCPUs (AMD EPYC), summing to 79 s."]}}